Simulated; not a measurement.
{"formula": "KCdPO4", "space_group": "Cmcm", "property": "Bader charges", "method": {"name": "r²SCAN, with Bader's analysis of the density", "program": "our DFT code", "known_error": "In our tests on over 100 crystals, our DFT code's and VASP's mean charges of an element differed by 0.01 e in the median, and by about 0.3 e at most, in perchlorates, where our DFT code's match a calculation with all the electrons."}, "notes": ["A Bader charge is not an oxidation state: in a salt it's usually smaller, and in an alloy it also counts how the atoms share the space.", "Our own script averages the atoms' charges, and gives any maximum of the density on a bond between two like atoms of a non-metal or metalloid to those atoms.", "The remaining notes are on the crystal's structure and ground state.", "The gap in r²SCAN is typically 20 to 30% too narrow, by our tests."], "caution": "The crystal's structure or ground state is in some doubt; see the notes after the results.", "structure": {"cell": {"a": 5.553, "b": 9.159, "c": 7.375}, "sites": [["K", "4c", 0, 0.3219, 0.25], ["Cd", "4a", 0, 0, 0], ["P", "4c", 0, 0.6726, 0.25], ["O", "8f", 0, 0.2297, 0.5814], ["O", "8g", 0.2283, 0.5729, 0.25]], "relaxed_in": "r²SCAN", "starting_structure": "a calculated one, made by putting other elements into a structure from the Materials Project or the Crystallography Open Database and relaxing it with the learned potential PET-OMat"}, "values": {"mean_charges_e": {"K": 0.85, "Cd": 1.42, "P": 3.85, "O": -1.53}, "mean_basin_volumes_Å3": {"K": 16.4, "Cd": 15.6, "P": 2.8, "O": 14.7}}, "ground_state": {"method": "r²SCAN", "program": "our DFT code", "energy_above_hull_meV_per_atom": 25, "magnetic_order": "none"}, "notes_on_the_results": {"notes": ["The remaining notes are on the crystal's structure and ground state.", "The crystal lies 25 meV per atom above another structure of this formula, one built by analogy with a form of KMnPO₄, in space group P-1."]}, "run_times": {"this_property": ["Our DFT code, r²SCAN single point with Bader charges (14 atoms, 192 k-points): 43 s on 4 vCPUs (Intel Xeon)."]}}